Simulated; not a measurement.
{"step": "ZrCpCl3* + Si* → ZrCpCl2* + SiCl*", "abbreviations": {"Cp": "cyclopentadienyl, C5H5"}, "face": "ZrSi₂(021)", "about": "Part of a network of reactions for the thermal atomic layer deposition of ZrSi2 on itself. The slab was cut from the crystal at rev-vdW-DF2's lattice (a = 3.698, b = 14.789, c = 3.674 Å), and is 8.9 Å thick, with its lowest 56% of atoms held and Si outermost. In rev-vdW-DF2 it had the lowest surface energy, by only 2.8%, of 36 endings of 9 low-index faces that aren't polar, each in its smallest cell, at chemical potentials midway between those of the film's equilibria with its two neighbouring solids. In rev-vdW-DF2's tests of this slab with Cl, CO and an adatom, a finer k-mesh than the energies' moved an energy of adsorption by up to 0.02 eV (1.3%), a wider cell (where the site was the same) by 0.03 eV (2.3%), and more held layers by 0.10 eV (7.1%), where the percentages are of those energies' mean size. By rev-vdW-DF2's static energies this ending would take up more Si even at the film's Si-poor limit, so a lone fragment here binds to a face that would probably be partly covered.", "method": "Plane-wave PAW DFT in our DFT code. rev-vdW-DF2 made the structures and vibrations, from starts that learned potentials proposed, and r²SCAN+rVV10, optB88-vdW and RPBE are single points on those structures. optB88-vdW is close kin to rev-vdW-DF2, so their agreement shows little, and RPBE has no dispersion, so it binds large fragments too weakly. A star marks what is adsorbed. Each fragment is alone in its cell on a clean face, where a film that grows is crowded and rough. Energies are electronic, with no zero-point energy unless they say so. The slab is Zr30Si60, with its lowest 50 atoms held, in a cell of 1.53 nm² by 27.5 Å, with a dipole correction. Its k-mesh is 2×2 shifted for structures and 2×2 shifted for energies, which are extrapolated from a Gaussian smearing of 0.2 eV. Each energy had a search for lower electronic states. rev-vdW-DF2's also tested for a magnet, and the other methods have spin only where it found one. Wavenumbers are with the slab held still, so by the reduced mass the stretch of a bond to one of its atoms is too low, by up to about half where that atom is much the lighter. Reactants and products are each at their lowest found, and apart, from runs that aren't among those timed here. For a metal complex that any cycle doses, a whole silane, H2, O2, O3 and N2O, that is only among the forms in which it lands from the gas. Atoms count as bonded within 1.22 times the sum of their covalent radii plus 0.1 Å, and hollows of different stacking aren't told apart.", "search": "The learned potential PET-MAD began 18 scans and 40 guesses with the bonds half made, and refined the lowest, which it also tried at 24 other places. Another learned potential climbed from 32 copies of the lowest tops. DFT tried 4 of the lowest paths, and a lower one may exist. Moves between sites and conformers are taken to be faster than the step. One calculator jumped between all these structures, which is the likely cause of any warning on its trajectory's energy.", "known_errors": ["Against 15 barriers of small molecules on Ru, Rh, Ir and NiAl, derived from measurements (three are those of functionals that match molecular beams, one of them RPBE), the mean absolute error was 0.41 eV (46% of the mean size) in rev-vdW-DF2, 0.50 (55%) in r²SCAN+rVV10, 0.35 (39%) in optB88-vdW and 0.16 (18%) in RPBE. On average rev-vdW-DF2 put the 7 from the gas 0.56 eV (77%) too low, the 5 splittings on the surface 0.29 eV (31%) too low and the 3 recombinations 0.28 eV (22%) too high. In rev-vdW-DF2, 29 differences between them of over 0.2 eV (0.87 on average) were 58% off, and 86% had the right sign. So rev-vdW-DF2 missed our pass mark (0.2 eV and 25%, with differences under 50% off and 85% right in sign). RPBE met it. Trends between faces are barely tested. No measured case had a halogen, a precursor or a large ligand, or was on Mo or a silicide.", "In all 26 whole reactions that were checked against tabulated enthalpies (of metal halides, carbonyls and RuO₄), all four methods put the way from the gaseous precursor to the film too far uphill, by a mean 1.6 to 1.9 eV a molecule (47% to 57% of the mean size). Their spread doesn't show this error, and how it's shared among the steps is unknown.", "A random 162 steps were searched again on PET-MAD alone, about three times as hard and from another seed. In rev-vdW-DF2 its top was over 0.1 eV lower (about 14% of a typical barrier) in 24, and that much higher in 11. Only 10 of the lower ones were converged saddles that lead to the products, and those were at most 0.5 eV lower.", "As a test of the program alone, VASP made r²SCAN+rVV10 single points on the same structures for 1099 steps of smaller fragments without spin. Its barriers differed from our DFT code's by a mean 0.004 eV (0.6% of their mean size), and by at most 0.03."], "outcome": "The top is a saddle that was converged on DFT's forces, with a negative curvature along its mode. DFT relaxations from its two sides gave the structures before and after it. Those could stop at 0.05 eV/Å, so either may be a shelf and no true minimum.", "top_above_the_reactants_eV": {"rev-vdW-DF2": 0.54, "r²SCAN+rVV10": 0.6, "optB88-vdW": 0.64, "RPBE": 0.5, "range": "0.14 eV, 25% of their mean size (0.10 eV without RPBE)"}, "reaction_energy_eV": {"rev-vdW-DF2": -0.65, "r²SCAN+rVV10": -0.71, "optB88-vdW": -0.5, "RPBE": -0.66, "range": "0.21 eV, 33% of their mean size (0.21 eV without RPBE)", "signs": "agree"}, "rates": {"about": "By transition-state theory, at kT/h over the highest in free energy of the top and the two sides, with no tunnelling, diffusion or count of equivalent paths. Where two fragments meet, a constant is per site, and is to be multiplied by both coverages. The adsorbate's atoms vibrate harmonically on a rigid slab, with imaginary modes and those under 50 cm⁻¹ raised to that, which understates the entropy of what is loosely bound.", "°C": [200, 300, 400], "forward": {"rev-vdW-DF2_zero_point_change_to_the_top_eV": -0.01, "rev-vdW-DF2_prefactor_over_the_top_at_300_°C_per_s": "1.6e+12", "log10_rate_constant_per_s": {"rev-vdW-DF2": [6.5, 7.5, 8.2], "r²SCAN+rVV10": [5.9, 7.0, 7.8], "optB88-vdW": [5.4, 6.6, 7.5], "RPBE": [7.0, 7.9, 8.5], "range": [1.6, 1.3, 1.0], "range_without_RPBE": [1.1, 0.9, 0.7]}}, "backward": {"rev-vdW-DF2_zero_point_change_to_the_top_eV": -0.01, "rev-vdW-DF2_prefactor_over_the_top_at_300_°C_per_s": "3.0e+12", "log10_rate_constant_per_s": {"rev-vdW-DF2": [-0.1, 2.1, 3.7], "r²SCAN+rVV10": [-1.4, 1.1, 2.8], "optB88-vdW": [0.4, 2.5, 4.0], "RPBE": [0.2, 2.4, 3.9], "range": [1.8, 1.4, 1.2], "range_without_RPBE": [1.8, 1.4, 1.2]}}}, "in_rev-vdW-DF2": {"apart": {"ZrCpCl3*": "Zr to 2 Si and 2 Zr; Cl to 1 Zr (×2)", "Si*": "Si to 2 Si and 2 Zr", "ZrCpCl2*": "Zr to 3 Si and 3 Zr; Cl to 1 Zr (×2)", "SiCl*": "Si to 3 Si and 2 Zr"}, "along_the_path": {"before": {"eV_against_the_top_on_the_structures_mesh": -0.31, "parting_Zr1–Cl13_Å": 2.52, "forming_Cl13–Si15_Å": 3.15, "bonded": "Zr to 2 Si and 2 Zr; Cl to 1 Zr (×2); Si to 3 Si and 3 Zr"}, "top": {"eV_against_the_top_on_the_structures_mesh": 0.0, "parting_Zr1–Cl13_Å": 2.64, "forming_Cl13–Si15_Å": 2.46, "bonded": "Zr to 2 Si and 2 Zr; Cl to 1 Zr; Si to 3 Si and 2 Zr"}, "after": {"eV_against_the_top_on_the_structures_mesh": -0.19, "parting_Zr1–Cl13_Å": 4.22, "forming_Cl13–Si15_Å": 2.12, "bonded": "Zr to 2 Si and 2 Zr; Cl to 1 Si; Cl to 1 Zr; Si to 3 Si and 2 Zr"}}, "at_the_top": {"bonds_to_the_slab_Å": {"Zr1–Si(s)": [2.85, 2.92], "Zr1–Zr(s)": [3.74, 3.84], "Cl14–Zr(s)": [2.71], "Si15–Si(s)": [2.37, 2.44, 2.57], "Si15–Zr(s)": [2.83, 2.88]}, "own_bonds_Å": {"Zr1–C2": 2.52, "Zr1–C4": 2.5, "C2–C4": 1.42, "Zr1–C6": 2.52, "C4–C6": 1.42, "Zr1–C8": 2.54, "C6–C8": 1.42, "Zr1–C10": 2.55, "C2–C10": 1.42, "C8–C10": 1.42, "Zr1–Cl12": 2.46, "Zr1–Cl13": 2.64, "Zr1–Cl14": 2.58, "Cl13–Si15": 2.46}, "bader_charge_e": -0.32, "bader_charges_e": {"Zr1": 1.94, "C2": -0.15, "C4": -0.14, "C6": -0.12, "C8": -0.13, "C10": -0.15, "Cl12": -0.62, "Cl13": -0.66, "Cl14": -0.66, "Si15": 0.02}, "work_function_eV": {"clean": 4.93, "with_it": 4.62}, "d_band_centre_of_the_bonded_atoms_when_clean_eV": 1.3, "largest_move_of_a_slab_atom_Å": 0.18, "wavenumbers_cm-1": "28i 42 46 50 63 82 99 113 142 148 160 180 197 208 226 256 268 286 293 309 317 594 596 803 809 819 829 831 895 905 1008 1011 1055 1059 1124 1251 1358 1361 1425 1430 3123 3135 3147 3155 3166", "structure_Å": "Zr1 0.00 0.00 2.20; C2 -1.06 2.08 3.15; H3 -1.09 2.97 2.53; C4 0.00 1.71 4.03; H5 0.92 2.26 4.19; C6 -0.36 0.48 4.65; H7 0.25 -0.08 5.35; C8 -1.63 0.09 4.15; H9 -2.17 -0.80 4.43; C10 -2.06 1.08 3.23; H11 -3.01 1.07 2.69; Cl12 2.00 -1.10 3.11; Cl13 -1.16 -2.37 2.38; Cl14 1.68 1.77 1.39; Si15 -1.02 -3.88 0.44; Zr(s) 1.09 1.17 -1.18; Zr(s) -1.26 -1.51 -1.09; Si(s) 1.42 -1.38 0.06; Si(s) -1.50 1.10 0.04; Si(s) -1.22 -4.18 -2.11; Zr(s) 1.42 -3.92 -1.09; Si(s) -3.16 -3.53 -0.51; Si(s) -0.31 -6.04 -0.45"}}, "notes": ["Whatever has over nine atoms other than H is in a wider cell than the rest. Each energy is taken against its own cell's clean slab."], "run_times": ["a search for a fragment's poses with the learned potential PET-MAD (104 atoms): 1,144 s on 16 vCPUs (AMD EPYC).", "a search for a step's saddles with the learned potential PET-MAD (105 atoms): 2,675 s on 16 vCPUs (Intel Xeon).", "rev-vdW-DF2 search for a saddle and its ends in our DFT code, with the learned potential PET-MAD choosing the steps, 2 runs (105 atoms): 915 to 3,173 s each on 16 vCPUs (Intel Xeon).", "rev-vdW-DF2 relaxation of a slab in our DFT code (90 atoms): 52 s on 16 vCPUs (AMD EPYC).", "rev-vdW-DF2 single point on a slab in our DFT code, with a search for lower electronic states, 3 runs (90 to 105 atoms): 38 to 226 s each on 16 vCPUs (AMD EPYC, Intel Xeon).", "r²SCAN+rVV10 single point on a slab in our DFT code, with a search for lower electronic states, 2 runs (90 to 105 atoms): 129 to 157 s each on 16 vCPUs (AMD EPYC).", "optB88-vdW single point on a slab in our DFT code, with a search for lower electronic states, 2 runs (90 to 105 atoms): 42 to 119 s each on 16 vCPUs (Intel Xeon).", "RPBE single point on a slab in our DFT code, with a search for lower electronic states, 2 runs (90 to 105 atoms): 34 to 39 s each on 16 vCPUs (AMD EPYC).", "searches for saddles and their ends with a learned potential, and not DFT (105 atoms): 28 s on one shared H100.", "rev-vdW-DF2 force constants of an adsorbate by finite differences in our DFT code, 3 runs (105 atoms): 451 to 713 s each on 16 vCPUs (AMD EPYC)."]}